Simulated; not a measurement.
{"formula": "NbPd3", "space_group": "I4/mmm", "property": "optical response and colour of a metal", "method": {"name": "r²SCAN", "program": "dft", "known_error": "In our tests on 21 metals, its reflectance near 633 nm missed the measured one by 4 percentage points in the median, but by 19 to 28 in copper, TiN and AuAl₂, and in an earlier test by 38 in VN."}, "notes": ["The spectrum is that of independent particles, without local fields or spin–orbit coupling. The free electrons' damping isn't calculated, but taken as 0.1 eV. The transitions between bands are smeared by 0.1 eV, and their lifetimes, which would smooth peaks and dips, are left out.", "A reflectance is a flat surface's at normal incidence, and the colour is that of its mirror reflection in daylight. They and ε are means over polarisations. The film is free-standing and has that mean ε, and the sunlight is AM1.5G. The sphere is far smaller than the wavelength, and a value for a range is a mean over photon energy.", "The lowest plasmon is taken as the first energy at which ε₁ rises through zero with an ε₂ under 2, or under 5 if that zero is sharp. The strongest peak of energy loss can lie far higher. Over 8 eV ε₁ often grazes zero, so the plasmon can be many eV wide, and another zero could have counted. Its energy hasn't been tested against measurement."], "structure": {"cell": {"a": 3.901, "c": 8.027}, "sites": [["Nb", "2a", 0, 0, 0], ["Pd", "2b", 0, 0, 0.5], ["Pd", "4d", 0, 0.5, 0.25]], "relaxed_in": "r²SCAN", "starting_structure": "a measured one from the Crystallography Open Database"}, "values": {"unscreened_plasma_energy_of_free_electrons_eV": 4.52, "least_unscreened_plasma_energy_over_polarisations_eV": 3.6, "polarisation_of_plasmon_and_onset": "across c", "lowest_plasmon_eV": 9.07, "interband_onset_eV": 0.3, "reflectance_percent": {"450 nm": 64, "550 nm": 54, "633 nm": 56, "650 nm": 56}, "permittivity_at_633_nm": {"ε1": 13, "ε2": 30}, "interband_ε2": {"0.5 eV": 12, "0.75 eV": 12, "1 eV": 16, "1.25 eV": 23, "1.5 eV": 29, "2 eV": 28, "3 eV": 39, "5 eV": 7.5}, "colour_CIELAB": {"L*": 79, "a*": 3, "b*": -8, "C*": 9}, "sunlight_absorbed_by_an_opaque_piece_percent": 43, "daylight_through_a_10_nm_film_percent": 14, "width_of_hyperbolic_range_eV": 0.0, "absorption_of_a_small_sphere_in_water_um2_per_um3": {"400 to 700 nm": 6.0, "700 to 1350 nm": 2.9}, "mean_interband_ε2_from_800_to_2500_nm": 19}, "ground_state": {"method": "r²SCAN", "program": "dft", "energy_above_hull_meV_per_atom": 0, "magnetic_order": "none"}, "notes_on_the_results": {"notes": ["The free electrons' plasma energy is 4.52 eV (4.9 across c and 3.6 along c). The plasmon is given for light polarised across c, where the crystal conducts best. That polarisation's ε₁ first rises through zero at 0.77 eV, but with an ε₂ of 19 that is too damped to count as a plasmon. The lowest zero that is sharp, or has little loss, is the plasmon at 9.07 eV.", "Up to 8 eV, the mean ε₂ of the transitions between bands has local peaks of 31 at 1.8 eV and 44 at 2.8 eV. For light polarised across c, the ε₂ of the transitions between bands first reaches 1 at 0.30 eV. A clear window, in which it stays under 1 just above the plasmon, is looked for only where the plasmon lies under 5 eV.", "Between 0.5 and 5 eV, a small sphere of it in water absorbs with its most prominent peak at 0.75 eV, where its cross-section for each volume is 3.7 μm² per μm³ and ε is −2.6 + 19i for the polarisation that absorbs most. By 5 eV that cross-section has risen further, to 61. The sphere's plasmon needs ε₁ near −3.5 and a small ε₂.", "From 2.74 eV to 3.02 eV, ε₁ is negative for one polarisation and positive for another, and that is the widest of several such stretches. But to count as hyperbolic it has to be larger in size than ε₂ in both, and no such range is 0.05 eV wide. Within that stretch it comes nearest at 2.88 eV, where ε is −6.3 + 39i across c and 8.4 + 52i along c."]}, "run_times": {"this_property": ["r²SCAN single point with independent-particle optics (4 atoms, 972 k-points, 40 empty bands): 3.9 min on 4 vCPUs (Intel Xeon)."]}}